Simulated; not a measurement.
{"formula": "Ti2Mn2Ir2GaGe", "space_group": "P-4m2", "property": "Bader charges", "method": {"name": "r²SCAN, with Bader's analysis of the density", "program": "our DFT code", "known_error": "In our tests on over 100 crystals, our DFT code's and VASP's mean charges of an element differed by 0.01 e in the median, and by about 0.3 e at most, in perchlorates, where our DFT code's match a calculation with all the electrons."}, "notes": ["A Bader charge is not an oxidation state: in a salt it's usually smaller, and in an alloy it also counts how the atoms share the space.", "Our own script averages the atoms' charges, and gives any maximum of the density on a bond between two like atoms of a non-metal or metalloid to those atoms.", "Electrons between the atoms, as in an electride, count as an atom's unless the density has a maximum there.", "The values leave out spin–orbit coupling.", "The remaining notes are on the crystal's structure and ground state.", "r²SCAN can give a metal moments that are too large, or that the real one lacks, and can choose the wrong order."], "structure": {"cell": {"a": 4.163, "c": 6.631}, "sites": [["Ti", "1a", 0, 0, 0], ["Ti", "1c", 0.5, 0.5, 0.5], ["Mn", "2g", 0, 0.5, 0.251], ["Ir", "2g", 0, 0.5, 0.7487], ["Ga", "1b", 0.5, 0.5, 0], ["Ge", "1d", 0, 0, 0.5]], "relaxed_in": "r²SCAN", "starting_structure": "a calculated one from the Open Quantum Materials Database"}, "values": {"mean_charges_e": {"Ti": 1.36, "Mn": 0.41, "Ir": -1.71, "Ga": 0.1, "Ge": -0.23}, "mean_basin_volumes_Å3": {"Ti": 9.6, "Mn": 12.0, "Ir": 21.8, "Ga": 13.3, "Ge": 15.1}}, "ground_state": {"method": "r²SCAN", "program": "our DFT code", "energy_above_hull_meV_per_atom": 120, "magnetic_order": "antiferromagnetic"}, "run_times": {"this_property": ["Our DFT code, r²SCAN single point with Bader charges (8 atoms, 720 k-points, spin-polarised): 61 s on 16 vCPUs (AMD EPYC)."]}}